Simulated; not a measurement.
{"property": "adsorption energy", "adsorbate": "B2H6", "adsorbate_name": "diborane", "adsorbate_formula": "H6B2", "surface": "bare anatase TiO₂(101)", "series": ["Adsorption of B2H6 on bare oxides, changing the oxide"], "definition": "The energy of the slab with one adsorbate, less those of the relaxed clean slab and the free adsorbate, so that a negative one means binding. It has no zero-point, thermal or spin–orbit term.", "method": "Plane-wave PAW DFT, with a dipole correction and Gaussian smearing of 0.01 eV, extrapolated to none. r²SCAN+rVV10 relaxed the slabs at a cutoff of 570 eV with the Γ point. rev-vdW-DF2, RPBE-D3, HSE06-D3 and ωB97M-V are self-consistent single points on those structures, at 510 eV (570 for ωB97M-V). D3 is the dftd3 library's, with zero damping for RPBE and Becke–Johnson damping for HSE06. The free adsorbate is in a box, at Γ. The DFT code's cutoffs are the middle of a smooth edge, and its single points have its search for lower electronic states. The slab's runs have no spin, and that with the adsorbate was tested for a magnetic state.", "slab": "The slab was cut from the bulk crystal, with 4 corrugated layers, of which the lowest is held. Its back is bare and relaxed. Its cell has 96 O and 48 Ti, and one adsorbate on one side, which is 0.86 per nm².", "search": "The learned potential PET-MAD with D3 proposed poses from 80 starts and 48 further moves. DFT took a few steps in 10 trials, and went on to relax 4. The search was for the whole molecule, and didn't look for its reactions, whose products may lie much lower. Starts were put in contact, so a barrier may lie between the gas and a structure here.", "known_errors": "Against 25 measured energies of small molecules on bare MgO, TiO₂ and ZnO, r²SCAN+rVV10 passed our check. It missed them by 0.12 eV on average (20% of their mean), always binding too strongly, and changes between like cases by 0.08 eV (23%). The other methods' errors in the energies were 9% in rev-vdW-DF2, 17% in RPBE-D3, 24% in HSE06-D3 and 19% in ωB97M-V. None of those adsorbates had B, so this case counts as unchecked. In 76 adsorptions of molecules on silicon and, less often, its oxide and nitride, mostly weak ones, the mean differences from our values corrected to CCSD(T) were 8% (0.05 eV) for r²SCAN+rVV10, 10% for rev-vdW-DF2, 12% for ωB97M-V, 15% for RPBE-D3 and 17% for HSE06-D3. In 70 random cases, two searches that were at least as thorough as this one differed by over 0.05 eV in five (by up to 1.2 eV, or about 50%), and in a sixth only one of them found a minimum with the molecule whole. So a lower structure is missed in a few per cent or more. In 25 cases, 1.3 to 2 times the area moved the energy by 0.02 eV on average (1%), and 0.19 at most. In 27 cases on nine crystalline faces, a slab half as thick again moved it by 0.01 eV on average (1%) and 0.08 at most, but on rutile TiO₂(110) the thickness moved it by up to 0.3 eV (12%).", "adsorption_energy_eV": {"r²SCAN+rVV10": -0.46, "rev-vdW-DF2": -0.37, "RPBE-D3": -0.41, "HSE06-D3": -0.5, "ωB97M-V": -0.48}, "agreement": "The 5 functionals agree on the sign. They span 0.13 eV, or 28% of r²SCAN+rVV10's value.", "in_r²SCAN+rVV10": {"geometry": {"about": "A bond here is a distance within 0.4 Å of the sum of two covalent radii, or 0.3 Å with H, and a partial one within about 0.7 Å.", "binding": "Its H is near enough to the surface's Ti for a long or partial bond.", "bonds_to_the_surface": {"adsorbate H (which had bonds to 1 B) to surface Ti (which had bonds to 5 O)": {"ang": [2.44], "bond_index_ICOBI": [0.03]}}, "height_of_its_lowest_B_over_the_outermost_O_ang": 2.23, "its_most_changed_bonds_free_and_adsorbed_ang": {"B–H": [[1.188, 1.199], [1.188, 1.199], [1.313, 1.317], [1.313, 1.317]]}, "largest_move_in_the_slab_but_for_H_ang": {"O": 0.15}, "shortest_distance_to_its_periodic_images_ang": 8.37}, "parts_of_the_energy_eV": {"straining_the_slab": 0.04, "straining_the_adsorbate": 0.01, "joining_the_two_in_those_shapes": -0.51}, "rVV10's_term_within_the_whole_eV": -0.21, "bader_charges_e": {"net_on_the_adsorbate's_atoms": 0.03, "at_its_closest_bonds_before_and_after": {"adsorbate H (which had bonds to 1 B)": [-0.61, -0.63], "surface Ti (which had bonds to 5 O)": [2.29, 2.29]}}, "dipole_of_the_free_adsorbate_debye": 0.0, "shift_of_the_vacuum_level_on_adsorption_eV": -0.29, "structure": {"about": "In Å, from the slab's nearest atom, with z along the outward normal.", "cell_ang": [[11.325, 0.0, 0.0], [0.0, 10.247, 0.0], [0.0, 0.0, 34.0]], "adsorbate": ["B -1.03 -0.34 3.10", "H -0.44 0.19 3.98", "H -1.90 -1.20 3.59", "H -0.42 -0.90 2.23", "B -2.77 -0.34 3.10", "H -3.37 -0.91 2.23", "H -1.90 0.50 2.58", "H -3.35 0.19 3.99"], "nearest_atoms_of_the_slab": ["Ti 0.00 0.00 0.00", "Ti -3.80 0.00 0.00", "O -1.90 -0.47 0.07", "O -3.75 1.61 0.87", "O -0.04 1.61 0.87", "O 0.00 -1.95 -0.55", "O -3.79 -1.96 -0.55", "O 1.89 -0.51 0.23", "O -5.68 -0.51 0.23", "O -1.90 -3.50 0.84", "Ti -1.90 -2.33 -0.59", "O -5.68 -3.52 0.86", "O 1.88 -3.52 0.87", "Ti 1.88 -2.35 -0.55", "Ti -5.67 -2.35 -0.55"]}}, "orbital_levels_from_the_vacuum_eV": {"about": "A thin slab's edges differ from a thick crystal's, and may be those of either face. An empty level within 1.2 eV of the vacuum is left out.", "r²SCAN+rVV10": {"clean_slab_over_the_whole_zone": {"highest_filled": -7.73, "lowest_empty": -4.96}, "free_adsorbate": {"highest_filled": -8.14, "lowest_empty": -1.6}, "clean_slab_on_the_mesh": {"highest_filled": -7.85, "lowest_empty": -4.96}, "with_the_adsorbate_on_the_mesh": {"highest_filled": -7.57, "lowest_empty": -4.68, "shares_of_those_on_the_adsorbate": [0.0, 0.0]}}, "HSE06": {"clean_slab_over_the_whole_zone": {"highest_filled": -8.46, "lowest_empty": -4.55}, "free_adsorbate": {"highest_filled": -8.85, "lowest_empty": -1.37}, "clean_slab_on_the_mesh": {"highest_filled": -8.58, "lowest_empty": -4.55}, "with_the_adsorbate_on_the_mesh": {"highest_filled": -8.3, "lowest_empty": -4.27, "shares_of_those_on_the_adsorbate": [0.0, 0.0]}}}, "runs_below": "They are those on the slab with its adsorbate, and any that ran out of memory. The references' had like inputs, and are left out with their warnings. The first steps were stopped after six on purpose, which the DFT code can call a failure.", "run_times": ["search for poses with the learned potential PET-MAD-S 1.6.0 and D3 (152 atoms): 2,030 s on 16 vCPUs (AMD EPYC).", "r²SCAN+rVV10 first steps from several poses in the DFT code, 3 runs (152 atoms): 289 to 593 s each on 8 vCPUs (AMD EPYC).", "r²SCAN+rVV10 relaxation, 3 runs (152 atoms): 187 to 230 s each on 8 vCPUs (AMD EPYC).", "run in the DFT code that needed more memory: 296 s on 8 vCPUs (AMD EPYC).", "r²SCAN+rVV10 single point (152 atoms): 219 s on 16 vCPUs (AMD EPYC).", "rev-vdW-DF2 and RPBE single points (152 atoms): 71 s on 8 vCPUs (AMD EPYC).", "HSE06 single point (152 atoms): 19 s on one H200.", "ωB97M-V single point (152 atoms): 30 s on one H200."]}